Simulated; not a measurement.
{"formula": "NiRh4Pd", "space_group": "P4/mmm", "property": "magnetic ordering temperature, exchange couplings and magnons", "method": {"name": "r²SCAN linear response, with a classical Monte Carlo", "program": "The DFT code and UppASD 6.0.2"}, "notes": ["The spins are turned slightly, with all the electrons free to relax, and the energy is mapped on E = −Σ J e·e over pairs of unit vectors, so a positive J favours parallel spins.", "The Curie–Weiss temperature is much rougher than an ordering temperature, and can have the wrong sign where couplings compete.", "A coupling's neighbours are the number of such pairs that an atom of its first site has, on average.", "An element's sites are numbered as they come in the structure.", "The remaining notes are on the crystal's structure and ground state.", "r²SCAN can give a metal moments that are too large, or that the real one lacks, and can choose the wrong order."], "caution": "Some of these results are doubtful; see the notes after them.", "structure": {"cell": {"a": 2.684, "c": 11.266}, "sites": [["Ni", "1a", 0, 0, 0], ["Rh", "2g", 0, 0, 0.3225], ["Rh", "2h", 0.5, 0.5, 0.1572], ["Pd", "1d", 0.5, 0.5, 0.5]], "relaxed_in": "r²SCAN", "starting_structure": "a calculated one from the Alexandria database"}, "values": {"curie_temperature_K": 383, "mean_field_temperature_K": 639, "curie_weiss_temperature_K": 533, "model_keeps_the_order": true, "magnon_bandwidth_meV": 717, "mean_spins_with_what_they_induce_μB": {"Ni": 0.9, "Rh1": 0.65, "Rh2": 0.69}, "chief_couplings": [{"pair": "Ni–Rh2", "distance_Å": 2.6, "neighbours": 8, "J_meV": 15.9}, {"pair": "Ni–Rh2", "distance_Å": 4.6, "neighbours": 16, "J_meV": 1.6}, {"pair": "Rh1–Rh2", "distance_Å": 2.66, "neighbours": 4, "J_meV": 10.3}, {"pair": "Ni–Ni", "distance_Å": 2.68, "neighbours": 4, "J_meV": 18.4}, {"pair": "Rh1–Rh1", "distance_Å": 2.68, "neighbours": 4, "J_meV": 7.0}, {"pair": "Rh1–Rh1", "distance_Å": 4.82, "neighbours": 4, "J_meV": 2.2}, {"pair": "Rh2–Rh2", "distance_Å": 2.68, "neighbours": 4, "J_meV": 13.3}, {"pair": "Rh2–Rh2", "distance_Å": 3.54, "neighbours": 1, "J_meV": 0.46}, {"pair": "Rh2–Rh2", "distance_Å": 5.37, "neighbours": 4, "J_meV": -4.2}]}, "ground_state": {"method": "r²SCAN", "program": "dft", "energy_above_hull_meV_per_atom": 71, "magnetic_order": "ferromagnetic", "kind_of_order_is_decided_in_this_method": false}, "notes_on_the_results": {"notes": ["In this calculation it is a metal. The moment on Pd (0.28 μB) counts as induced, and not as a spin. Induced moments are by Hirshfeld's partitioning.", "All of one atom's couplings add up to: Ni +203, Rh1 +66.8, Rh2 +150 meV. The model fades them out between 12 and 24 Å, and each sum is of the faded ones, though the chief couplings are given whole.", "In the model this order is stable against every small turn, so no spiral, canting or other order lies lower.", "Near its ordering temperature its more weakly coupled spins have lost most of their order, which loosens the ties among the rest. So that temperature is from a second Monte Carlo, on a larger sample that is shaped for the stiffness left there. It is only an estimate, and may be the temperature at which the order spreads across one of that sample's layers. Moments this small change their size as they turn, which the model leaves out, so the temperatures may be wrong by a factor of two or more. Couplings that oppose this order cancel 36% of those that favour it. The Monte Carlo's figure is sensitive to errors in that share.", "The magnons are from linear spin-wave theory without anisotropy, and the stiffness D of ħω = Dq² is 314 meV Å², the geometric mean of three principal values that run from 240 to 360. That is an exchange stiffness A of 5.6 pJ/m. But the long waves depend too much on distant couplings for that to be given as a value. The higher magnons would be broadened by the electrons' spin flips. The model holds these small moments at a fixed size, so its magnons may be far off.", "The response is on a k-mesh of 972 points, with a smearing of 0.1 eV.", "A metal's distant couplings converge slowly. In our test on 142 metals of up to 16 atoms, by the force theorem, a k-mesh 1.5 times as fine, with the couplings faded out by 36 Å, changed the mean-field temperature by a median 1%. It changed those stiffnesses and magnon speeds that we would give as values by a median 3%, and one in ten by over 14%, and it reversed the order's stability against small turns in 9 of the metals.", "The remaining notes are on the crystal's structure and ground state.", "The magnetic order is undecided, since the lowest states are too close to rank with confidence."]}, "run_times": {"this_property": ["r²SCAN single point (6 atoms, 196 k-points, spin-polarised, light settings): 11 s on 4 vCPUs (Intel Xeon).", "r²SCAN single point with exchange couplings (6 atoms, 972 k-points, spin-polarised): 6.4 min on 8 vCPUs (Intel Xeon).", "UppASD, classical Heisenberg Monte Carlo temperature scan with the model's ground state and spin waves (5 spins and 8,794 couplings per cell, supercells of some thousands of spins): 41 min on 4 vCPUs (Intel Xeon).", "UppASD, classical Heisenberg Monte Carlo temperature scan on a larger sample (a supercell of some tens of thousands of spins): 41 min on 16 vCPUs (AMD EPYC).", "Together these used 15 vCPU-hours."]}}